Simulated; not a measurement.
{"formula": "HfS3", "space_group": "Cmcm", "property": "phonon spectrum", "method": {"name": "harmonic phonons by finite displacements in r²SCAN+rVV10", "program": "Our DFT code for the forces and phonopy 4.13 for the interpolation, with our own scripts for the force constants and sums", "known_error": "In our tests of r²SCAN, 11 of 136 crystals with a measured structure had an imaginary mode, and in 7 crystals whose lowest mode was at 20i to 73i cm⁻¹, VASP's lay within 9 cm⁻¹ of it."}, "notes": ["The force constants are from frozen waves at 13 distinct wavevectors, on a superlattice that is at least 12 Å across.", "The LO–TO splitting is from Born charges and ε∞ found by perturbation theory in our DFT code with r²SCAN.", "The zone's boundary is listed only where a wave doubles the cell.", "The dispersion's lines are in the reciprocal axes of the conventional cell, and run from Γ up to the wave that doubles the primitive cell. A point with * is interpolated, which is least sure for the lowest branches, and can make a real mode imaginary. At ζ = 0 the longitudinal modes have their shift for that direction.", "A negative frequency is an imaginary one.", "Wavevectors q are in the reciprocal axes of the conventional cell. After ≡ comes the shortest equivalent one.", "The values leave out spin–orbit coupling.", "The remaining notes are on the crystal's structure and ground state.", "The gap in r²SCAN+rVV10 is typically 20 to 30% too narrow, by our tests."], "caution": "Some of these results are doubtful; see the notes after them.", "structure": {"cell": {"a": 5.1, "b": 18.193, "c": 3.596}, "sites": [["Hf", "4c", 0, 0.1742, 0.25], ["S", "4c", 0, 0.7239, 0.25], ["S", "8g", 0.2042, 0.9111, 0.25]], "relaxed_in": "r²SCAN+rVV10", "starting_structure": "a calculated one from the Alexandria database"}, "values": {"has_imaginary_modes": true, "most_imaginary_frequency_cm-1": -18, "most_imaginary_at": "q = (1, 0, 0) ≡ (0, 1, 0)", "highest_frequency_cm-1": 539, "optical_frequencies_at_gamma_cm-1": [61, 80, 88, 111, 118, 123, 124, 210, 216, 230, 238, 242, 250, 260, 265, 269, 322, 334, 343, 523, 529], "frequencies_at_zone_boundary_cm-1": {"q = (1, 0, 0) ≡ (0, 1, 0)": [-18, 22, 37, 69, 77, 82, 111, 112, 118, 129, 211, 214, 231, 233, 242, 258, 260, 262, 272, 322, 334, 350, 525, 529], "q = (1/2, 1/2, 0)": [60, 65, 67, 75, 110, 111, 143, 143, 152, 161, 206, 211, 233, 233, 247, 257, 264, 273, 298, 299, 339, 340, 531, 539], "q = (0, 0, 1/2)": [76, 76, 92, 92, 98, 98, 154, 154, 230, 230, 233, 233, 233, 233, 261, 261, 299, 299, 300, 300, 320, 320, 518, 518], "q = (1, 0, 1/2) ≡ (0, 1, 1/2)": [78, 78, 92, 92, 96, 96, 153, 153, 223, 223, 233, 233, 240, 240, 261, 261, 298, 298, 301, 301, 320, 320, 518, 518], "q = (1/2, 1/2, 1/2)": [95, 95, 115, 115, 147, 147, 158, 158, 226, 226, 236, 236, 253, 253, 260, 260, 269, 269, 311, 311, 334, 334, 526, 526]}, "dispersion_cm-1": {"(ζ, 0, 0)": {"ζ = 0": [0, 0, 0, 61, 80, 88, 112, 118, 123, 124, 210, 216, 230, 242, 249, 250, 260, 265, 289, 322, 334, 343, 523, 529], "ζ = 1/4*": [32, 34, 65, 76, 92, 115, 117, 129, 139, 141, 210, 211, 231, 239, 252, 255, 263, 264, 296, 309, 325, 351, 527, 534], "ζ = 1/2": [60, 65, 67, 75, 109, 113, 143, 143, 152, 161, 206, 211, 233, 233, 247, 257, 264, 273, 297, 299, 339, 340, 531, 539], "ζ = 3/4*": [41, 49, 63, 72, 94, 104, 122, 132, 138, 139, 207, 214, 231, 239, 244, 254, 263, 275, 288, 309, 324, 353, 528, 534], "ζ = 1": [-18, 22, 37, 69, 77, 82, 111, 112, 118, 129, 211, 214, 231, 233, 242, 258, 260, 262, 272, 322, 334, 350, 525, 529]}, "(0, ζ, 0)": {"ζ = 0": [0, 0, 0, 61, 80, 88, 111, 118, 123, 124, 210, 216, 230, 238, 242, 250, 265, 266, 269, 322, 334, 350, 526, 529], "ζ = 1/4*": [-7, 8, 14, 62, 80, 87, 111, 116, 123, 124, 210, 215, 231, 237, 242, 251, 262, 268, 268, 322, 334, 350, 526, 529], "ζ = 1/2": [-13, 15, 25, 64, 79, 85, 112, 114, 121, 127, 210, 215, 231, 235, 242, 254, 260, 267, 270, 322, 334, 350, 525, 529], "ζ = 3/4*": [-16, 20, 34, 68, 78, 83, 112, 112, 119, 128, 211, 214, 231, 233, 242, 258, 258, 265, 272, 322, 334, 350, 525, 529], "ζ = 1": [-18, 22, 37, 69, 77, 82, 111, 112, 118, 129, 211, 214, 231, 233, 242, 258, 260, 262, 272, 322, 334, 350, 525, 529]}, "(0, 0, ζ)": {"ζ = 0": [0, 0, 0, 61, 80, 88, 111, 118, 123, 124, 216, 225, 238, 242, 250, 260, 265, 269, 293, 322, 334, 343, 523, 529], "ζ = 1/8*": [26, 28, 60, 64, 85, 98, 102, 120, 145, 152, 230, 232, 245, 247, 249, 259, 261, 265, 297, 321, 331, 338, 522, 527], "ζ = 1/4*": [57, 58, 61, 90, 95, 102, 121, 126, 185, 195, 238, 240, 243, 248, 251, 253, 268, 284, 301, 319, 324, 329, 520, 524], "ζ = 3/8*": [66, 80, 83, 87, 97, 98, 146, 146, 218, 224, 231, 233, 238, 239, 258, 259, 284, 299, 301, 312, 319, 323, 518, 520], "ζ = 1/2": [76, 76, 92, 92, 98, 98, 154, 154, 230, 230, 233, 233, 233, 233, 261, 261, 299, 299, 300, 300, 320, 320, 518, 518]}}, "density_of_states": {"bin_width_cm-1": 40, "percent_of_modes": [1, 6, 17, 11, 2, 15, 22, 10, 7, 0, 0, 0, 1, 7], "percent_imaginary": "<0.1"}, "mean_frequency_cm-1": null, "zero_point_energy_meV_per_atom": null, "vibrational_entropy_J_per_K_mol_atoms": null, "isochoric_heat_capacity_J_per_K_mol_atoms": null}, "measured": ["Measured on HfS3 (P21/m): highest zone-centre phonon 524 cm⁻¹ (298 K, Ag mode, Raman).", "Measured on HfS3 (ZrSe3 type, P21/m): highest zone-centre phonon 525 cm⁻¹ (Bu mode, S-S pair stretch, infrared transmission)."], "ground_state": {"method": "r²SCAN+rVV10", "program": "our DFT code", "energy_above_hull_meV_per_atom": 8, "magnetic_order": "none"}, "notes_on_the_results": {"notes": ["There are imaginary modes at 2 of the 13 wavevectors that were calculated. The lowest calculated mode is 18i cm⁻¹ at the zone-boundary point q = (1, 0, 0) ≡ (0, 1, 0). It has 62% of its kinetic energy on Hf and 38% on S, and moves the atoms mostly along a. S moves furthest. So the crystal would probably distort at 0 K, unless zero-point motion prevents it. Heat can make such a structure stable, which harmonic phonons can't show.", "The optical frequencies at Γ are without the shift of the longitudinal modes, which takes none above the highest.", "The sums over the modes don't count as values, since they need every mode to be real. With every imaginary mode taken as a real one of the same size, the sums over the zone give a mean frequency of 230 cm⁻¹, a zero-point energy of 42.8 meV per atom, and at 298 K an entropy of 27.9 and a heat capacity of 22.1 J/(K·mol of atoms). The lowest gap in the spectrum runs from 354 to 517 cm⁻¹.", "The remaining notes are on the crystal's structure and ground state.", "The crystal lies 8 meV per atom above another structure of this formula, one from the Materials Project in space group P2_1/m."]}, "run_times": {"this_property": ["Our DFT code, r²SCAN+rVV10 single point (8 atoms, 256 k-points): 19 s on 4 vCPUs (AMD EPYC).", "Our DFT code, r²SCAN+rVV10 single point, 74 runs: from 10 s (8 atoms, 256 k-points) to 1.9 min (64 atoms, 32 k-points) on 16 vCPUs, summing to 60 min.", "Our DFT code, r²SCAN DFPT permittivity and Born charges with their ground state (8 atoms, 140 k-points, 480-point k-mesh for the density and further k-points of its own for the field's response): 40 s on 16 vCPUs (AMD EPYC).", "phonopy, phonon spectrum and thermal properties from given force constants (8 atoms): 2 s on 4 vCPUs (Intel Xeon).", "phonopy, phonon density of states from given force constants (8 atoms): 2 s on 4 vCPUs (Intel Xeon).", "phonopy, phonon dispersion from given force constants (8 atoms): 2 s on 4 vCPUs (Intel Xeon).", "Together these used 16 vCPU-hours."]}}